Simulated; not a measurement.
{"material": "amorphous Al₅₅B₄₅ oxide", "nominal_atomic_percent": {"Al": 22.0, "B": 18.0, "O": 60.0}, "how_its_cells_were_made": "The learned potential PET-MAD-S 1.6 cooled 6 melts of about 100 atoms (starting temperature 3300 to 3600 K) at 92 to 98 K/ps, with its pressure corrected to DFT's, to 45% of their starting temperature, and then to 300 K in a few ps. VASP, in r²SCAN+rVV10 without spin, then relaxed each glass's atoms and volume at 0 K. Springs kept the hot anions from pairing. So fast a quench leaves more disorder than a real glass has, and the composition may really crystallise or unmix.", "cells": 6, "density": {"method": "The volume that VASP's r²SCAN+rVV10 gave after the learned potential's quench.", "known_error": "It was 4% from the measured density (root mean square) in 45 oxide glasses and dense films.", "g_per_cm3": 2.65}, "thermal_conductivity": {"method": "Calculated by the harmonic theory of Allen and Feldman, in r²SCAN+rVV10 without spin, by our plane-wave PAW DFT code. That relaxed each cell's atoms again at its volume, to 0.003 eV/Å, and found its force constants by perturbation theory, at 500 eV and Γ. They were interpolated to 4×4×4 wavevectors, with the long-ranged forces of the Born charges. A mode's diffusivity sums its couplings to the others by the heat flux, and we gave that sum's delta function a Gaussian's standard deviation of 1.7 to 1.8 meV, which is four spacings of the lower half of the modes. The modes have Bose–Einstein statistics, and the structure is frozen at every temperature. Anharmonicity, the long free paths of sound waves, any electrons' heat and a film's interfaces are left out.", "known_error": "It usually reads low, and it failed its check on films. For about 55 bulk oxide glasses at room temperature, it gave a median 0.8 of the measured value, and 0.65 to 1.1 for eight in ten. About a quarter of those were measured as diffusivities, which we multiplied by our own heat capacities. For 19 oxide and nitride films the median was 0.8 too, but that range was 0.5 to 1.6, and it predicted the changes between one laboratory's films no better than assuming none. In–Zn and In–Ga–Zn oxides read 0.45 to 0.75, and no oxide of Hf or Zr could be checked. Other temperatures are nearly unchecked, and the cold values can be much lower still, as Si₃N₄'s was at 100 K.", "numerical_tests": "In tests on three to fourteen oxide cells each, other k-points, a higher cutoff or HSE06 moved the value at 300 K by under 2%. Twice the atoms moved Al₂O₃'s by 2%, and SiO₂'s by −1 ± 8%. VASP's force constants, with our own sum, agreed within 3% in two cells.", "at_300_k_w_per_m_k": 1.02, "its_standard_error_over_the_cells": 0.03, "by_cell_at_300_k_w_per_m_k": {"1": 0.89, "2": 1.08, "3": 1.04, "4": 0.998, "5": 1.09, "6": 1.03}, "thermal_diffusivity_at_300_k_mm2_per_s": 0.466, "by_temperature_w_per_m_k": {"100 K": 0.441, "150 K": 0.655, "200 K": 0.815, "250 K": 0.933, "300 K": 1.02, "400 K": 1.14, "500 K": 1.21, "600 K": 1.25}}, "minimum_thermal_conductivity": {"method": "Cahill and Pohl's formula, for comparison, with the speeds of sound from Voigt's averages of VASP's r²SCAN+rVV10 elastic constants. For those a learned potential proposed how the ions follow a strain.", "known_error": "For about 75 oxides and nitrides, the value at 300 K was a median 1.0 times the measured one, and 0.7 to 1.6 for eight in ten. Such cells' Young's moduli average about a fifth under the measured ones, so the speeds are probably a tenth low.", "longitudinal_and_transverse_speeds_km_per_s": [7.0, 3.89], "at_300_k_w_per_m_k": 1.3, "at_high_temperature_w_per_m_k": 1.7}, "thermodynamics": {"method": "Our harmonic sums over the same r²SCAN+rVV10 modes of our DFT code, at constant volume.", "known_error": "They weren't checked against measurements. They leave out anharmonicity, expansion, the glass transition and the configurational entropy.", "heat_capacity_j_per_g_k": {"100 K": 0.259, "150 K": 0.431, "200 K": 0.585, "250 K": 0.716, "300 K": 0.825, "400 K": 0.989, "500 K": 1.1, "600 K": 1.18}, "vibrational_entropy_at_300_k_j_per_k_and_mole_of_atoms": 12.5, "zero_point_energy_mev_per_atom": 109.0}, "vibrations": {"method": "Our sums over the same harmonic r²SCAN+rVV10 modes and Allen–Feldman diffusivities of our DFT code, with the cells pooled. A participation ratio is 1 where all atoms share a mode's energy equally.", "known_error": "They weren't checked against measurements. In four cells of various glasses, VASP's wavenumbers agreed within about 5 cm⁻¹ (root mean square). So small a cell describes the lowest band poorly, and overstates a localised mode's participation ratio.", "columns": ["per cent of the modes", "their mean diffusivity in mm²/s", "per cent of the conductivity at 300 K", "their mean participation ratio at Γ", "per cent of the infrared intensity at Γ, by the Born charges of every cell"], "by_wavenumber_per_cm": {"0 to 100": [3.5, 0.947, 12.1, 0.32, 0.3], "100 to 200": [10.8, 0.641, 24.6, 0.41, 1.0], "200 to 300": [12.2, 0.55, 22.1, 0.43, 2.5], "300 to 400": [11.7, 0.464, 16.0, 0.43, 4.3], "400 to 500": [9.5, 0.392, 9.6, 0.41, 6.1], "500 to 600": [9.2, 0.328, 6.5, 0.38, 8.0], "600 to 700": [10.5, 0.243, 4.5, 0.32, 11.0], "700 to 800": [8.7, 0.207, 2.5, 0.26, 9.9], "800 to 900": [5.2, 0.186, 1.1, 0.19, 7.7], "900 to 1000": [4.2, 0.113, 0.4, 0.12, 5.8], "1000 to 1100": [3.2, 0.071, 0.1, 0.1, 4.7], "1100 to 1200": [2.0, 0.112, 0.1, 0.07, 6.5], "1200 to 1300": [2.8, 0.141, 0.1, 0.09, 8.2], "1300 to 1400": [2.1, 0.099, 0.1, 0.06, 6.6], "1400 to 1500": [2.6, 0.149, 0.1, 0.06, 10.3], "1500 to 1600": [1.7, 0.235, 0.1, 0.06, 6.8], "1600 to 1700": [0.1, 0.133, 0.0, 0.04, 0.4]}}, "dielectric_response": {"method": "Perturbation theory in r²SCAN+rVV10 by our DFT code, on a shifted 2×2×2 mesh, with the ions' part from the harmonic modes at Γ. One soft mode can dominate that part in a cell, so these are medians over every cell.", "known_error": "These weren't themselves checked against measurements. In 356 oxide cells both constants were a median 2% above those of a method in VASP, whose static constant erred by about 25% against measured oxides. That one was 1.6 to 1.8 times too high for five of nine films with much La or Zr, and only 0.4 to 0.6 of the four highest measured constants, those of Nb₂O₅, SrTa₂O₆, LaLuO₃ and a bismuth borate.", "electronic_dielectric_constant": 2.58, "static_dielectric_constant": 6.83, "mean_born_charges_e": {"Al": 2.81, "B": 2.22, "O": -1.69}}, "run_times": ["r²SCAN+rVV10 relaxation, perturbation theory with a field and Allen–Feldman sums in our DFT code, 6 runs (100 atoms): 282 to 349 s each on 16 vCPUs (AMD EPYC)."]}